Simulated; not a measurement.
{"formula": "Tb3NTe3", "space_group": "P2_1/c", "property": "relaxed structure and formation energy", "method": {"name": "r²SCAN+rVV10", "program": "our DFT code"}, "notes": ["A learned potential took the relaxation's first steps, and DFT finished it. No distortion of lower symmetry was looked for, except any that an order of spins or orbitals brings, so the crystal may be unstable against one.", "The values with spin–orbit coupling rest on a further run, with no atom moved. All the others leave it out. In our tests on six compounds, our DFT code and VASP differed by 0.01 eV per atom on average in the coupling's effect on the formation energy.", "The hull is built from a list of measured and predicted phases of these elements, in the same method. Most of those were relaxed by a learned potential and then loosely by DFT, which in a few left the potential's cell as it was.", "A label such as Tb1 counts that element's sites, in the structure's order.", "Tb is calculated as trivalent, with its 4f electrons held in the core, so their moment and levels are left out. Its PAW file is pslibrary's, regenerated with an added f projector that was set by agreement with VASP.", "Holding 4f in the core leaves false steps in formation energy from one lanthanide to the next. The energy above the hull mostly cancels these steps. A frozen 4f shell overstates the lanthanides' contraction. In our r²SCAN tests against measured cells, insulators' volumes were typically 2% too large with Pr or Nd and 1 to 2% too small with Dy to Tm, against 0.5% too large with Y, La or Lu.", "The gap in r²SCAN+rVV10 is typically 20 to 30% too narrow, by our tests.", "With spin–orbit coupling a gap in r²SCAN+rVV10 is usually too narrow, so it needn't be nearer the real one than the gap without.", "Its values with spin–orbit coupling are our DFT code's without it, plus the changes that VASP finds in r²SCAN, since our DFT code can't add it with our PAW files that hold 4f electrons in the core."], "caution": "Some of these results are doubtful; see the notes after them.", "structure": {"cell": {"a": 8.1, "b": 11.951, "c": 8.635, "beta": 109.14}, "sites": [["Tb", "4e", 0.1023, 0.0228, 0.3605], ["Tb", "4e", 0.2683, 0.709, 0.1574], ["Tb", "4e", 0.3405, 0.0893, 0.7954], ["N", "4e", 0.1735, 0.5344, 0.1238], ["Te", "4e", 0.0075, 0.2339, 0.6863], ["Te", "4e", 0.2744, 0.5204, 0.583], ["Te", "4e", 0.4536, 0.189, 0.5152]], "relaxed_in": "r²SCAN+rVV10", "before_relaxation": {"source": "a calculated one from the Materials Project", "space_group": "P2_1/c", "cell": {"a": 8.144, "b": 12.028, "c": 8.675, "beta": 108.86}, "sites": [["Tb", "4e", 0.1021, 0.0234, 0.3617], ["Tb", "4e", 0.2681, 0.7081, 0.1549], ["Tb", "4e", 0.3384, 0.0886, 0.795], ["N", "4e", 0.1729, 0.5344, 0.1234], ["Te", "4e", 0.0058, 0.233, 0.6869], ["Te", "4e", 0.2777, 0.5211, 0.5857], ["Te", "4e", 0.453, 0.1912, 0.5168]]}}, "values": {"formation_energy_eV_per_atom": -1.797, "energy_above_hull_meV_per_atom": 0, "band_gap_eV": 1.37, "gap_is_direct": true, "least_direct_gap_eV": 1.37, "density_g_per_cm3": 7.35, "volume_Å3_per_atom": 28.2, "magnetic_order_without_4f_moments": "none", "formation_energy_with_spin_orbit_eV_per_atom": -1.782, "band_gap_with_spin_orbit_eV": 1.2, "least_direct_gap_with_spin_orbit_eV": 1.2, "dimensions_of_bonding": 3, "is_polar": false, "nearest_neighbours_Å": {"Tb–N": 2.21, "Tb–Te": 3.01}, "neighbours": {"Tb1": "2 N at 2.26 and 2.29 Å (84° apart) and 4 Te (2 at 3.18, 1 at 3.25 and 1 at 3.37 Å) [TbN₂Te₄ trigonal prism; 2 more Te at 4.04 Å]", "Tb2 and Tb3": "1 N at 2.21 Å and 5 Te at 3.01 to 3.30 Å [TbNTe₅ octahedron, uneven bonds, angles 75 to 126°]", "N": "4 Tb (2 at 2.21, 1 at 2.26 and 1 at 2.29 Å)", "Te1": "5 Tb at 3.04 to 3.25 Å", "Te2": "4 Tb at 3.01 to 3.30 Å", "Te3": "5 Tb at 3.09 to 3.37 Å"}, "shortest_distances_of_other_pairs_Å": {"Tb–Tb": 3.39}, "lowest_mixture_of_other_formulas": [{"formula": "Tb4N2Te3", "space_group": "Pnna", "share_of_atoms": 0.643, "formation_energy_eV_per_atom": -1.849, "structure_is_from": "the Materials Project"}, {"formula": "Tb2Te3", "space_group": "Fddd", "share_of_atoms": 0.357, "formation_energy_eV_per_atom": -1.684, "structure_is_from": "the Materials Project"}], "energy_above_that_mixture_meV_per_atom": -6}, "notes_on_the_results": {"notes": ["Through its 2 N and 4 Te, Tb1 shares edges with 7 Tb, and corners with 7 Tb (Tb–Te–Tb 116 to 159°). Through its 1 N and 5 Te, Tb2 shares a face with 1 Tb, edges with 5 Tb, and corners with 9 Tb (Tb–N/Te–Tb 101 to 149°). Through its 1 N and 5 Te, Tb3 shares a face with 1 Tb, edges with 4 Tb, and corners with 10 Tb (Tb–N/Te–Tb 101 to 149°).", "The formation energy is relative to hcp Tb (taken without spin, though weak 5d moments would lower that metal by about 20 meV per atom in r²SCAN with 4f frozen), N₂ molecules and trigonal Te.", "Learned potentials relaxed some other structures of this formula and put them higher, and DFT didn't calculate them, so one may still be lower. The nearest is in space group Pnma, and is estimated to lie about 25 meV per atom higher.", "The relaxed crystal is itself among the listed phases, one from the Materials Project, and the Materials Project or the COD lists a sample in its space group.", "No moments survive from a start with parallel spins.", "The band gap is direct, at Γ.", "In VASP's r²SCAN, the gap with spin–orbit coupling is 1.23 eV, against 1.40 eV without it. Its band edges weren't searched for again with spin–orbit coupling, so its gap with that may be too wide."], "on_the_method": {"known_error": "On compounds with a large volume per atom in our tests, it missed measured formation enthalpies by 0.06 eV per atom and volumes by 1.7% on average. Its competing phases and elements may have used any of our builds. Put on one zero, their energies agreed within 0.13 meV per atom in nine of ten, but about one magnetic run in fifty ended in another state."}}, "run_times": {"relaxation_and_ground_state": ["The learned potential PET-OMat, first guess at the structure, which DFT may not use (28 atoms): 16 s on 4 vCPUs (AMD EPYC).", "Our DFT code, r²SCAN+rVV10 single point, 2 runs (28 atoms): 20 s (12 k-points, spin-polarised) and 23 s (48 k-points) on 16 vCPUs (AMD EPYC).", "Our DFT code, r²SCAN+rVV10 relaxation (28 atoms, 12 k-points, 5 steps): 20 s on 16 vCPUs (AMD EPYC).", "Our DFT code, r²SCAN+rVV10 single point with band energies, 2 runs (28 atoms, 12 k-points): 27 s (bands at 25 k-points) and 47 s (bands at 62 k-points) on 16 vCPUs (AMD EPYC)."]}}